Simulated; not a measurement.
{"formula": "ScZrN2", "space_group": "R-3m", "property": "Bader charges", "method": {"name": "r²SCAN, with Bader's analysis of the density", "program": "our DFT code", "known_error": "In our tests on over 100 crystals, our DFT code's and VASP's mean charges of an element differed by 0.01 e in the median, and by about 0.3 e at most, in perchlorates, where our DFT code's match a calculation with all the electrons."}, "notes": ["A Bader charge is not an oxidation state: in a salt it's usually smaller, and in an alloy it also counts how the atoms share the space.", "Our own script averages the atoms' charges, and gives any maximum of the density on a bond between two like atoms of a non-metal or metalloid to those atoms.", "Electrons between the atoms, as in an electride, count as an atom's unless the density has a maximum there."], "structure": {"cell": {"a": 3.21, "c": 15.741}, "sites": [["Sc", "3a", 0, 0, 0], ["Zr", "3b", 0, 0, 0.5], ["N", "6c", 0, 0, 0.2501]], "relaxed_in": "r²SCAN", "starting_structure": "a calculated one from the Alexandria database"}, "values": {"mean_charges_e": {"Sc": 1.8, "Zr": 2.08, "N": -1.94}, "mean_basin_volumes_Å3": {"Sc": 8.9, "Zr": 11.2, "N": 13.4}}, "ground_state": {"method": "r²SCAN", "program": "our DFT code", "energy_above_hull_meV_per_atom": 11, "magnetic_order": "none"}, "notes_on_the_results": {"notes": ["The remaining notes are on the crystal's structure and ground state.", "The crystal lies 11 meV per atom above another structure of this formula, one from OQMD in space group P4/mmm."]}, "run_times": {"this_property": ["Our DFT code, r²SCAN single point with Bader charges (4 atoms, 5,324 k-points): 12 s on 4 vCPUs (AMD EPYC)."]}}